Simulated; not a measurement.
{"formula": "MnFe(PO4)2", "space_group": "Pmn2_1", "property": "lattice thermal conductivity", "of": {"temperature_K": 300}, "method": {"name": "the phonons' Boltzmann equation with three-phonon, four-phonon and isotope scattering but none by spins, and wave-like tunnelling between branches, on forces from r²SCAN+U", "program": "The DFT code, phono3py 4.13 and FourPhonon 1.3, with our own scripts for the force constants", "known_error": "In our test of r²SCAN near 300 K on 44 crystals that are bonded in three dimensions, it lay typically 13% above single crystals' measured values and 50% above polycrystals', and one in ten was off by a factor of 2. None of those was a metal or a magnet, or held hydrogen."}, "notes": ["The crystal is taken as perfectly ordered, and any mixing of its elements on one kind of site, as in a solid solution, would usually lower the conductivity, and greatly if their masses differ widely.", "The conductivity is a mean over directions, for the perfect lattice as it is at 0 K, whether or not that survives to this temperature.", "The force constants were fitted to the forces in 70 randomly displaced supercells, with Born charges found by perturbation theory with PBEsol+U, on the crystal as relaxed in that, with a U of 3.5 eV on Fe and 3.9 eV on Mn.", "The forces are those of the antiferromagnetic state that was calculated, at 0 K. Heat that the spins carry is left out, and so is their scattering of phonons. That scattering would lower the lattice's part, above all where the spins are disordered. In our test at 300 K, MnF₂, MnO and MnTe, and NiO and Fe₂O₃ with a U, came out at 0.7 to 1.4 times their measured conductivities, but Cr₂O₃ at 3.4 times.", "The strongest bonds set the cubic forces' share, which says little of a loosely held atom.", "The carriers' medians are weighted by the heat that each mode carries, and that of the free path needn't be the product of the other two. These medians follow whichever modes still carry the heat, so more scattering can raise them.", "Branches are counted from the lowest at each wavevector.", "The phonons' mesh has 315 wavevectors, and a listed mode's share of the heat is that of all its equivalent wavevectors together. The modes nearest Γ also stand for the longer waves that the mesh misses, so their shares, and those of the lowest frequencies, depend on the mesh.", "Tunnelling between branches is in the conductivity, and is left out of the shares of the heat and of the medians.", "An element's sites are numbered in the order in which the structure lists them.", "The heat capacity and the diffusivity too are the vibrations' alone.", "Wavevectors q are in the reciprocal axes of the conventional cell.", "The remaining notes are on the crystal's structure and ground state.", "In our tests on oxides, the gap in r²SCAN with a U missed measured ones by 0.5 eV on average, and was about as often too wide as too narrow.", "r²SCAN+U can choose the wrong magnetic order, or give one to a crystal that really has none."], "caution": "Some of these results are doubtful; see the notes after them.", "structure": {"cell": {"a": 5.898, "b": 9.765, "c": 4.81}, "sites": [["Mn", "2a", 0, 0.0354, 0], ["Fe", "2a", 0, 0.5249, 0.377], ["P", "2a", 0, 0.3446, 0.8255], ["P", "2a", 0, 0.8487, 0.5205], ["O", "2a", 0, 0.1914, 0.7655], ["O", "2a", 0, 0.3688, 0.136], ["O", "2a", 0, 0.6951, 0.5708], ["O", "2a", 0, 0.8735, 0.2061], ["O", "4b", 0.2021, 0.4189, 0.6777], ["O", "4b", 0.2035, 0.9185, 0.6665]], "relaxed_in": "r²SCAN+U (U = 1.7 eV on Mn and 2.5 eV on Fe)", "starting_structure": "a calculated one from the Alexandria database"}, "values": {"conductivity_W_per_m_K": 4.5, "conductivity_by_axis_W_per_m_K": {"a": 5.0, "b": 3.9, "c": 4.5}, "isotopically_pure_conductivity_W_per_m_K": 4.5, "conductivity_in_100_nm_grains_W_per_m_K": 3.3, "conductivity_by_axis_within_one_100_nm_grain_W_per_m_K": {"a": 4.0, "b": 2.6, "c": 3.2}, "frequency_below_which_heat_is_carried_in_100_nm_grains_cm-1": {"50%": 83, "90%": 204}, "percent_of_heat_by_the_lowest_three_branches_in_100_nm_grains": 63, "lattice_thermal_diffusivity_mm2_per_s": 1.9, "isochoric_heat_capacity_MJ_per_m3_K": 2.34, "heat_carriers": {"median_free_path_nm": 26, "median_speed_km_per_s": 3.4, "median_lifetime_ps": 7.1, "percent_of_heat_capacity_that_carries_half_the_heat": 0.81}, "frequency_below_which_heat_is_carried_cm-1": {"50%": 68, "90%": 166}, "percent_of_heat_by_frequency_cm-1": {"0 to 50": 30, "50 to 100": 45, "100 to 150": 14, "150 to 200": 4, "200 to 250": 2, "250 to 300": 1, "over 300": 4}, "percent_of_heat_by_branch": {"1": 19, "2": 37, "3": 15, "4": 10, "5": 3, "6": 3, "7 to 72": 13}, "modes_that_carry_the_most_heat": [{"branch": 2, "at": "q = (0, 1/5, 1/9)", "equivalent_wavevectors": 4, "frequency_cm-1": 38, "speed_km_per_s": 3.6, "lifetime_ps": 53, "percent_of_heat": 5.1}, {"branch": 2, "at": "q = (1/7, 1/5, 1/9)", "equivalent_wavevectors": 8, "frequency_cm-1": 58, "speed_km_per_s": 4.2, "lifetime_ps": 15, "percent_of_heat": 3.6}, {"branch": 2, "at": "q = (0, 1/5, 0)", "equivalent_wavevectors": 2, "frequency_cm-1": 25, "speed_km_per_s": 3.5, "lifetime_ps": 67, "percent_of_heat": 3.2}, {"branch": 2, "at": "q = (0, 0, 1/9)", "equivalent_wavevectors": 2, "frequency_cm-1": 29, "speed_km_per_s": 3.7, "lifetime_ps": 51, "percent_of_heat": 3.1}, {"branch": 2, "at": "q = (1/7, 0, 1/9)", "equivalent_wavevectors": 4, "frequency_cm-1": 46, "speed_km_per_s": 4.1, "lifetime_ps": 23, "percent_of_heat": 3.0}, {"branch": 1, "at": "q = (1/7, 1/5, 1/9)", "equivalent_wavevectors": 8, "frequency_cm-1": 46, "speed_km_per_s": 3.4, "lifetime_ps": 17, "percent_of_heat": 2.7}, {"branch": 4, "at": "q = (0, 1/5, 1/9)", "equivalent_wavevectors": 4, "frequency_cm-1": 60, "speed_km_per_s": 5.2, "lifetime_ps": 12, "percent_of_heat": 2.4}, {"branch": 2, "at": "q = (1/7, 1/5, 0)", "equivalent_wavevectors": 4, "frequency_cm-1": 48, "speed_km_per_s": 4.5, "lifetime_ps": 16, "percent_of_heat": 2.4}], "heat_capacity_weighted_anharmonic_linewidth_percent_of_frequency": 2.2, "cubic_forces_at_classical_thermal_displacements_percent_of_harmonic": 13, "four_phonon_percent_of_heat_carrying_phonons_scattering": 10, "tunnelling_percent_of_conductivity": 9}, "ground_state": {"method": "r²SCAN+U", "program": "dft", "energy_above_hull_meV_per_atom": 11, "magnetic_order": "antiferromagnetic"}, "notes_on_the_results": {"notes": ["The conductivity would be 13% higher without four-phonon scattering, and 1% lower in the relaxation-time approximation.", "Our own correction for the longest sound waves, which phono3py's mesh samples poorly, gives 14% of the conductivity.", "The grains' walls are taken to scatter every phonon. The conductivity in grains includes 0.40 W/(m K) of tunnelling, which was calculated again with the walls' scattering added to the modes' widths. The values by axis within one grain include tunnelling.", "Tunnelling isn't calculated again for the mean values without four-phonon scattering and with one isotope of each element, but is held at 0.40 W/(m K).", "By the fitted force constants, the lowest optical mode at Γ is 47 cm⁻¹, moving the atoms mostly along a, with 68% of its kinetic energy on O (60% on O6), 17% on P (15% on P2) and 15% on Mn; and the lowest mode of the waves that double the cell, at q = (0, 1/2, 0), is 34 cm⁻¹, moving the atoms mostly along a, with 54% of its kinetic energy on O (35% on O6), 20% on P (11% on P2), 15% on Fe and 11% on Mn. Under 40 cm⁻¹ the fit can be off by tens of cm⁻¹, and can hide a weak instability. A mode can be low because its atoms are heavy, so these shares needn't show which atom is held most loosely. But a separate calculation by frozen waves gave 3 cm⁻¹ for the lowest mode of the waves that double the cell. So at least one of the two calculations is off there, and the conductivity may be too.", "In its harmonic spectrum, by frozen waves, a mode at Γ or on the zone's boundary is too soft, beside the calculation's noise, to be sure of its frequency or that it's real."]}, "run_times": {"this_property": ["Drawing of randomly displaced supercells: 2 s on 4 vCPUs (AMD EPYC).", "r²SCAN+U single point, 74 runs (spin-polarised): from 19 s (72 atoms, 12 k-points) to 2.5 min (120 atoms, 6 k-points) on 16 vCPUs, summing to 77 min.", "PBEsol+U single point, 4 runs (24 atoms, spin-polarised): from 14 s to 36 s (both of those: 16 k-points, light settings) on 4 vCPUs, summing to 1.7 min.", "PBEsol+U single point (24 atoms, 144 k-points, spin-polarised): 27 s on 16 vCPUs (AMD EPYC).", "PBEsol+U search for the lowest filling of the orbitals, 2 runs (24 atoms, 12 k-points, spin-polarised, light settings): 16 to 25 s each on 4 vCPUs.", "PBEsol+U relaxation (24 atoms, 36 k-points, spin-polarised, 7 steps): 17 s on 16 vCPUs (AMD EPYC).", "PBEsol+U single point with band energies, 3 runs (24 atoms, 144 k-points, spin-polarised): from 24 s (bands at 10 k-points) to 50 s (bands at 96 k-points) on 16 vCPUs (AMD EPYC), summing to 1.7 min.", "PBEsol+U DFPT permittivity and Born charges with their ground state (24 atoms, 80 k-points, further k-points of its own for the field's response, spin-polarised): 5.2 min on 16 vCPUs (Intel Xeon).", "phono3py and FourPhonon, phonon Boltzmann transport with three-phonon scattering and randomly sampled four-phonon processes, after a fit of force constants to given forces (24 atoms, 315 three-phonon q-points): 7.2 min on 16 vCPUs (Intel Xeon).", "Together these used 25 vCPU-hours."]}}